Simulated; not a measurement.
{"formula": "K2EuF5", "space_group": "Pnma", "property": "magnetic ground state among collinear orders", "method": {"name": "r²SCAN", "program": "dft", "known_error": "On compounds whose moments are Eu's in our tests, it told rightly whether a magnet has a net moment or is an antiferromagnet in 40 of 65, gave a net moment to 25 of the 51 antiferromagnets, and gave moments to all 6 that have no magnetic order. Its competing phases and elements may have used any of our builds. Put on one zero, their energies agreed within 0.13 meV per atom in nine of ten, but about one magnetic run in fifty ended in another state."}, "notes": ["The moments are spins alone, and a site's is that within a sphere whose radius is about 0.4 of its atom's shortest bond.", "r²SCAN puts Eu's filled 4f levels too high, which narrows the gap of a compound of divalent Eu or closes it, and its volume can be 5% too small. It also binds trivalent Eu too weakly, by about 0.6 eV for each Eu atom beyond its usual error, in our test against measurement.", "Beside the open 4f shell of trivalent Ce, Eu or Yb, the gap in r²SCAN usually opens at the 4f levels, and was 4 to 8 times too narrow in our tests on five oxides."], "caution": "Some of these results are doubtful; see the notes after them.", "structure": {"cell": {"a": 10.778, "b": 7.416, "c": 6.568}, "sites": [["K", "8d", 0.1708, 0.0033, 0.0325], ["Eu", "4c", 0.0021, 0.25, 0.5622], ["F", "4c", 0.0103, 0.25, 0.9039], ["F", "4c", 0.1707, 0.25, 0.3644], ["F", "4c", 0.3031, 0.25, 0.8338], ["F", "8d", 0.0819, 0.5318, 0.6479]], "relaxed_in": "r²SCAN", "starting_structure": "a calculated one from the Materials Project"}, "values": {"magnetic_order": "antiferromagnetic", "kind_of_order_is_decided_in_this_method": false, "net_moment_μB_per_formula_unit": 0.0, "site_moments_μB": {"Eu": [5.88, -5.88]}, "list_of_orders": [{"order": "the ground state's order (spins opposed in all of the Eu–Eu pairs at 3.80 Å, none at 5.93 Å and none at 6.57 Å)", "energy_meV_per_magnetic_atom": -0.2}, {"order": "spins opposed in all of the Eu–Eu pairs at 3.80 Å, half at 5.93 Å and all at 6.57 Å", "energy_meV_per_magnetic_atom": -0.2}, {"order": "spins opposed in all of the Eu–Eu pairs at 3.80 Å, all at 5.93 Å and none at 6.57 Å", "energy_meV_per_magnetic_atom": -0.2}, {"order": "spins opposed in half of the Eu–Eu pairs at 3.80 Å, none at 5.93 Å and none at 6.57 Å", "energy_meV_per_magnetic_atom": -0.1}, {"order": "parallel spins", "energy_meV_per_magnetic_atom": 0}]}, "ground_state": {"method": "r²SCAN", "program": "dft", "energy_above_hull_meV_per_atom": 0}, "notes_on_the_results": {"notes": ["By their coarse meshes of k-points, the list's energies can be several meV off.", "The lowest orders that were compared lie within 1 meV per magnetic atom of each other, so in this method the crystal would order only below about 10 K, if at all, unless other pairs of spins couple more strongly.", "Its Eu has a moment of about 6 μB, which marks it as trivalent, or nearly so. The real trivalent ion has no moment in its ground state, since its orbital moment, which is left out here, cancels its spin. r²SCAN also puts its one empty majority-spin 4f level at or just above the Fermi level, which closes any real gap or makes it far too narrow.", "The magnetic order is undecided, since the lowest states are too close to rank with confidence. One of them has a net moment of 3.0 μB per formula unit, and the values are for another. Spins are opposed in all of the Eu–Eu pairs at 3.80 Å. The spins form alternating (010) layers, 3.7 Å apart.", "This is the lowest state found from 16 collinear starts. The list's distances and energies, per Eu, are from rougher runs with fewer k-points, on the structure relaxed from parallel spins. With the full k-points, and relaxed only where that promised a gain, this state lies 0.2 meV per Eu below parallel spins. Relaxing this order promised next to no gain, so its structure is the one to which the parallel start relaxed. The list leaves out further states, from −0.1 up."]}}